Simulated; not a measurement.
{"formula": "Cu2ZnSiTe4", "space_group": "I-42m", "property": "vacancy", "of": {"defect": "Te vacancy", "charge": 0}, "method": {"name": "r²SCAN+rVV10 supercell, relaxed in a fixed cell", "program": "dft", "known_error": "In 25 pure metals the vacancy's energy was 0.3 eV from the measured one on average and up to 1.1 eV off, and five vacancies other than O's in compounds with a gap were 0.2 to 1.1 eV too low; no alloy or metallic compound was checked, and of magnetic compounds only two oxides, whose O vacancies were 0.3 and 0.9 eV too high."}, "notes": ["It is in a supercell of 64 atoms that repeats every 11.9 Å.", "In the compound the chemical potential of Te is at most its element's, and wherever it is lower, the vacancy costs less by as much.", "Only the neutral defect was calculated, though in a crystal with a gap a charged one may cost less.", "The values leave out spin–orbit coupling.", "The remaining notes are on the crystal's structure and ground state.", "r²SCAN+rVV10 puts Cu's and Ag's filled d levels too high, so such a compound's gap is typically 0.6 to 1.1 eV too narrow, and can close.", "With spin–orbit coupling a gap in r²SCAN+rVV10 is usually too narrow, so it needn't be nearer the real one than the gap without."], "structure": {"cell": {"a": 5.947, "c": 11.842}, "sites": [["Cu", "4d", 0, 0.5, 0.25], ["Zn", "2a", 0, 0, 0], ["Si", "2b", 0, 0, 0.5], ["Te", "8i", 0.2422, 0.2422, 0.3703]], "relaxed_in": "r²SCAN+rVV10", "starting_structure": "a calculated one from the Materials Project"}, "values": {"formation_energy_with_its_atom_put_in_its_element_eV": 2.7, "the_same_with_no_atom_moved_eV": 3.5, "element_as": "trigonal Te (space group P3_121)", "change_of_net_moment_muB": 0.0}, "ground_state": {"method": "r²SCAN+rVV10", "program": "dft", "energy_above_hull_meV_per_atom": 11, "magnetic_order": "none"}, "notes_on_the_results": {"notes": ["Relaxing moves the nearest atoms: 2 Cu by between 0.49 Å inwards and 0.52 Å outwards; 1 Si by 0.24 Å inwards; 1 Zn by 0.01 Å inwards. That counts only the distance from the site, and the whole move is up to 3.07 Å. The distances that shorten by 0.4 Å or more, to under 3.6 Å, are 1 Cu–Si from 4.20 to 2.29 Å, 1 Cu–Zn from 4.20 to 2.48 Å, 1 Cu–Te from 4.96 to 2.66 Å, 1 Cu–Te from 4.96 to 2.90 Å, 1 Cu–Cu from 5.92 to 2.96 Å and 1 Cu–Si from 4.20 to 3.57 Å.", "The crystal's gap in r²SCAN+rVV10 is 0.50 eV, and the vacancy leaves no level deep in it, and no free electrons or holes. Its filled levels lie in the valence band or near it, so any electrons that it frees lie that low, which doesn't rule out a deep donor.", "A learned potential (PET-OMat) gave DFT its first guess. It also pushed the atoms around this vacancy to look for other minima, and found four low ones. One of those led DFT to the form that counts. Such a search can miss a still lower one. Also relaxed: the same site from its first guess, 0.03 eV higher (its largest move is Zn's 0.53 Å); the same site from another pushed guess, 0.06 eV higher (its largest move is Cu's 1.89 Å and its shortest new contact is Cu–Cu at 2.38 Å); the same site from another pushed guess, 0.07 eV higher (its largest move is Zn's 1.37 Å and its shortest new contact is Si–Zn at 2.49 Å)."]}, "run_times": {"this_property": ["The learned potential PET-OMat, relaxations of a supercell with a vacancy (63 atoms, 1 defect position): 41 s on 16 vCPUs (AMD EPYC).", "r²SCAN+rVV10 relaxation in a fixed cell, 7 runs (9 k-points): from 85 s (63 atoms, 7 steps) to 2.8 min (63 atoms, 10 steps) on 16 vCPUs (AMD EPYC), summing to 13 min.", "r²SCAN+rVV10 single point, 17 runs (63 atoms): from 52 s (9 k-points) to 2.4 min (32 k-points) on 16 vCPUs (AMD EPYC), summing to 29 min.", "r²SCAN+rVV10 single point (8 atoms, 72 k-points): 19 s on 4 vCPUs (AMD EPYC 7R43).", "Together these used 11 vCPU-hours.", "Its runs, timed or not, include those on the perfect crystal, but not any shared ones behind its element's energy."]}}